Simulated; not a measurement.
{"formula": "Sr2CuGa7", "space_group": "P-4m2", "property": "optical response and colour of a metal", "method": {"name": "r²SCAN", "program": "dft", "known_error": "In our tests on 21 metals, its reflectance near 633 nm missed the measured one by 4 percentage points in the median, but by 19 to 28 in copper, TiN and AuAl₂, and in an earlier test by 38 in VN."}, "notes": ["The spectrum is that of independent particles, without local fields or spin–orbit coupling. The free electrons' damping isn't calculated, but taken as 0.1 eV. The transitions between bands are smeared by 0.1 eV, and their lifetimes, which would smooth peaks and dips, are left out.", "A reflectance is a flat surface's at normal incidence, and the colour is that of its mirror reflection in daylight. They and ε are means over polarisations. The film is free-standing and has that mean ε, and the sunlight is AM1.5G. The sphere is far smaller than the wavelength, and a value for a range is a mean over photon energy.", "The lowest plasmon is taken as the first energy at which ε₁ rises through zero with an ε₂ under 2, or under 5 if that zero is sharp. The strongest peak of energy loss can lie far higher. Over 8 eV ε₁ often grazes zero, so the plasmon can be many eV wide, and another zero could have counted. Its energy hasn't been tested against measurement."], "structure": {"cell": {"a": 4.325, "c": 10.802}, "sites": [["Sr", "2g", 0, 0.5, 0.246], ["Cu", "1a", 0, 0, 0], ["Ga", "1b", 0.5, 0.5, 0], ["Ga", "1c", 0.5, 0.5, 0.5], ["Ga", "1d", 0, 0, 0.5], ["Ga", "2g", 0, 0.5, 0.6376], ["Ga", "2g", 0, 0.5, 0.8743]], "relaxed_in": "r²SCAN", "starting_structure": "a calculated one from the Alexandria database"}, "values": {"unscreened_plasma_energy_of_free_electrons_eV": 4.76, "least_unscreened_plasma_energy_over_polarisations_eV": 3.1, "polarisation_of_plasmon_and_onset": "across c", "lowest_plasmon_eV": 13.01, "interband_onset_eV": null, "reflectance_percent": {"450 nm": 57, "550 nm": 60, "633 nm": 56, "650 nm": 56}, "permittivity_at_633_nm": {"ε1": 3.5, "ε2": 27}, "interband_ε2": {"0.5 eV": 54, "0.75 eV": 35, "1 eV": 22, "1.25 eV": 18, "1.5 eV": 18, "2 eV": 26, "3 eV": 18, "5 eV": 6.5}, "colour_CIELAB": {"L*": 81, "a*": -3, "b*": 2, "C*": 3}, "sunlight_absorbed_by_an_opaque_piece_percent": 39, "daylight_through_a_10_nm_film_percent": 17, "width_of_hyperbolic_range_eV": 0.0, "absorption_of_a_small_sphere_in_water_um2_per_um3": {"400 to 700 nm": 12, "700 to 1350 nm": 6.2}, "mean_interband_ε2_from_800_to_2500_nm": 26}, "ground_state": {"method": "r²SCAN", "program": "dft", "energy_above_hull_meV_per_atom": 9, "magnetic_order": "none"}, "notes_on_the_results": {"notes": ["The free electrons' plasma energy is 4.76 eV (5.4 across c and 3.1 along c). The plasmon is given for light polarised across c, where the crystal conducts best. That polarisation's ε₁ first rises through zero at 1.46 eV, but with an ε₂ of 14 that is too damped to count as a plasmon. The lowest zero that is sharp, or has little loss, is the plasmon at 13.01 eV.", "Up to 8 eV, the mean ε₂ of the transitions between bands has a local peak of 28 at 2.1 eV. For light polarised across c, the ε₂ of the transitions between bands is already over 1 at 0.3 eV, the lowest energy that is looked at, so no onset is given. A clear window, in which it stays under 1 just above the plasmon, is looked for only where the plasmon lies under 5 eV.", "Between 0.5 and 5 eV, a small sphere of it in water absorbs with its most prominent peak at 1.41 eV, where its cross-section for each volume is 9.1 μm² per μm³ and ε is −2.5 + 14i for the polarisation that absorbs most. By 5 eV that cross-section has risen further, to 78. The sphere's plasmon needs ε₁ near −3.5 and a small ε₂.", "From 1.13 eV to 1.45 eV, ε₁ is negative for one polarisation and positive for another, and that is the widest of several such stretches. But to count as hyperbolic it has to be larger in size than ε₂ in both, and no such range is 0.05 eV wide. Within that stretch it comes nearest at 1.37 eV, where ε is −4.8 + 14i across c and 8.1 + 24i along c."]}, "run_times": {"this_property": ["r²SCAN single point with independent-particle optics (10 atoms, 294 k-points, 147-point k-mesh for the optics, 135 bands, k·p interpolation between the k-points): 89 s on 4 vCPUs (AMD EPYC)."]}}